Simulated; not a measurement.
{"formula": "C2H2CdClN3", "space_group": "C2/c", "property": "spin–orbit splittings at the band edges", "method": {"name": "r²SCAN with spin–orbit coupling", "program": "dft", "known_error": "In our tests on 11 semiconductors with no atom heavier than tellurium, r²SCAN's split-off energies were typically 5% under the measured ones (in Carrier and Wei, arXiv:cond-mat/0403409), while its gaps are usually too narrow, and its spin splittings have had only one test against measurement (Sakano et al., arXiv:1205.3005)."}, "notes": ["The bands, and so the gap, were made self-consistent with spin–orbit coupling, with no atom moved.", "The crystal has an inversion, which with time reversal keeps every level twofold, so no band's spins are split.", "Coordinates of k are in the reciprocal axes of the conventional cell.", "The remaining notes are on the crystal's structure and ground state.", "The gap in r²SCAN+rVV10 is typically 20 to 30% too narrow, by our tests."], "structure": {"cell": {"a": 8.71, "b": 13.616, "c": 11.737, "beta": 93.35}, "sites": [["Cd", "4e", 0, 0.1278, 0.25], ["Cd", "8f", 0.1568, 0.2151, 0.6454], ["C", "8f", 0.0752, 0.4515, 0.2721], ["C", "8f", 0.1198, 0.3503, 0.9868], ["C", "8f", 0.2369, 0.1142, 0.036], ["N", "4e", 0, 0.301, 0.25], ["N", "8f", 0.0681, 0.2978, 0.8954], ["N", "8f", 0.1179, 0.357, 0.2853], ["N", "8f", 0.1735, 0.3013, 0.8186], ["N", "8f", 0.2074, 0.1456, 0.1413], ["H", "8f", 0.0522, 0.3592, 0.0599], ["H", "8f", 0.1526, 0.4891, 0.7939], ["H", "8f", 0.1572, 0.0693, 0.9854], ["Cl", "4e", 0, 0.9294, 0.25], ["Cl", "8f", 0.184, 0.133, 0.4424]], "relaxed_in": "r²SCAN+rVV10", "starting_structure": "a measured one from the Crystallography Open Database"}, "values": {"r²SCAN_gap_without_the_coupling_eV": 4.33, "r²SCAN_gap_with_the_coupling_eV": 4.33, "valence_top_at": "zone-boundary point k = (0, 1, 0)", "conduction_bottom_at": "Γ", "valence_spin_splitting_meV": 0, "valence_spin_splitting_coefficient_α_eV_Å": 0, "conduction_spin_splitting_meV": 0, "conduction_spin_splitting_coefficient_α_eV_Å": 0}, "ground_state": {"method": "r²SCAN+rVV10", "program": "dft", "energy_above_hull_meV_per_atom": 197, "magnetic_order": "none"}, "notes_on_the_results": {"notes": ["Without the coupling, neither edge is a threefold level that lies clear of the other bands, so no split-off energy is given."]}, "run_times": {"this_property": ["r²SCAN single point, 2 runs (54 atoms): 10 s (18 k-points) and 24 s (63 k-points) on 16 vCPUs (AMD EPYC).", "r²SCAN single point with band energies, 3 runs (54 atoms, 18 k-points): from 19 s (bands at 20 k-points) to 30 s (bands at 61 k-points) on 16 vCPUs (AMD EPYC), summing to 68 s.", "r²SCAN+SOC single point with band energies (54 atoms, 18 k-points, with a search for the band edges over many further k-points): 37 s on 16 vCPUs (AMD EPYC).", "Together these used 37 vCPU-minutes."]}}